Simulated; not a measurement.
{"reaction": "YCl3(py) → YCl3 + pyridine", "what": "Loss of py from trichloro(pyridine)yttrium as a neutral molecule, in the gas", "ligands": {"py": "pyridine"}, "about": "Each species is calculated as one uncharged molecule in vacuum, in its lowest form found, whatever its form in a real solid, liquid or vapour. Molecules are chosen to fill series, and some have never been made.", "series": ["Loss of py from MCl3(py) as a neutral molecule, in the gas", "Loss of L from YCl3L as a neutral molecule, in the gas"], "method": {"program": "The DFT code, in Gaussian basis sets, with all electrons and scalar relativity (X2C).", "structures": "Shapes, conformers and spins were searched with the learned potential OrbMol-v2. The lowest few of each spin were then relaxed in PBE0-D3(BJ), which also gave the harmonic vibrations. That used x2c-TZVPPall on C and H, and the energies' basis on other atoms.", "energies": "Single points on those structures, each with a search for lower electronic states, in x2c-TZVPPall (quadruple zeta from K on) with added diffuse functions, and with no counterpoise correction. Open shells are unrestricted, and so is a singlet where that lowers it. Each species has the spin that is lowest in ωB97M-V, which is the main method. ωB97M(2) is a double hybrid.", "CCSD(T)": "On restricted Hartree–Fock orbitals, in x2c-TZVPPall, plus MP2's change on going to x2c-QZVPPall with added diffuse functions. Hf to Hg instead have cc-pwCVTZ-PP and cc-pwCVQZ-PP, with core potentials. The valence is correlated, with any shells just under it, and the rest is frozen. It isn't extrapolated to a complete basis.", "thermal_terms": "An ideal gas at 1 bar, of rigid rotors with PBE0-D3(BJ)'s unscaled harmonic vibrations. The entropy of modes under about 100 cm⁻¹ is damped by Grimme's formula. Only one conformer counts, so entropies and free energies of floppy molecules are rough. All the methods share these terms, and the spin–orbit shift.", "charges_and_bond_orders": "Intrinsic charges and spin populations come from the DFT code's own form of intrinsic atomic orbitals, and bond orders are Wiberg–Mayer indices in similar orbitals.", "spin_orbit_coupling": "Its shift is that of self-consistent two-component PBE0, in a triple-zeta basis with spin–orbit core potentials on heavy atoms. A light degenerate radical has its first-order lowering instead, and a free F, Cl or Br atom has its hydride's shift plus that lowering (an atom's from the DFT code's built-in PBE atom)."}, "check_against_measurements": "This reaction counts as unchecked, as the check had too few cases like it. On 25 measured binding enthalpies of neutral ligands (mostly CO on transition metals, and amines and ethers on group 13), ωB97M-V is off by a mean of 13 kJ/mol (12%), and misses the marks that were set beforehand.", "check_of_the_search": "Of 139 random reactions that were searched again, with 2.5 times the effort and other random starts, 0 of 263 species and 2 of 32 saddles came out over 4 kJ/mol lower. The largest fall in a barrier was 41 kJ/mol (13%). The reaction enthalpies moved by a mean of 0.1 kJ/mol (0.04%). That leaves out 1 whose repeat hadn't ended.", "products_less_reactants": {"enthalpy_at_298_K_kJ_per_mol": {"ωB97M-V": 157.1, "PBE0-D3(BJ)": 156.1, "r²SCAN-D4": 155.0, "ωB97M(2)": 161.1, "CCSD(T)": 162.4}, "agreement": "The 5 values agree on its sign. They span 7 kJ/mol, or 5% of ωB97M-V's.", "its_parts_kJ_per_mol": {"ωB97M-V electronic energy": 164.2, "spin–orbit shift": 0.0, "PBE0-D3(BJ) zero-point energy": -5.0, "heating to 298 K": -2.0}, "PBE0-D3(BJ)_entropy_at_298_K_J_per_mol_K": 153, "ωB97M-V_Gibbs_energy_at_1_bar_kJ_per_mol": {"298 K": 111, "500 K": 77, "700 K": 44}, "D3(BJ)_dispersion's_part_of_PBE0's_value_kJ_per_mol": 15.0}, "the_broken_bond_in_PBE0-D3(BJ)": {"ligand": "py", "distances_Å": {"Y–N": 2.395}, "bond_order": 0.41, "relaxed_force_constant_N_per_m": 105, "ligand's_intrinsic_charge_e": 0.23, "ligand's_Bader_charge_e": 0.09, "electronic_energy_to_part_the_unrelaxed_fragments_kJ_per_mol": 169, "their_relaxation_afterwards_kJ_per_mol": {"the rest": -4, "the ligand": -2}}, "ceilings_on_the_rate": {"method": "A rough ceiling, as no path was searched: the equilibrium constant, times the rate at which the two products would rejoin if every collision of hard spheres 5 Å across did so, and at most kT/h. A barrier to rejoining, a change of spin or the need to line up makes the real rate lower, perhaps by powers of ten. It's the forward rate alone, in the high-pressure limit, so a small molecule at a reactor's pressure can be far slower, and a surface far faster. The rates aren't checked against measurements, and an error of 10 kJ/mol changes one 8-fold at 300 °C. The methods share their entropies, whose error can be tenfold too, and isn't in the spread.", "200 °C": {"log10_of_the_rate_per_s": {"ωB97M-V": 0.7, "PBE0-D3(BJ)": 0.8, "r²SCAN-D4": 0.9, "ωB97M(2)": 0.2, "CCSD(T)": 0.1}, "spread_across_methods_in_powers_of_ten": 0.8, "in_ωB97M-V": {"set_by": "the products' parting", "ΔH_kJ_per_mol": 154, "log10_of_the_prefactor_of_exp(−ΔH/RT)_per_s": 17.7}}, "300 °C": {"log10_of_the_rate_per_s": {"ωB97M-V": 3.7, "PBE0-D3(BJ)": 3.8, "r²SCAN-D4": 3.9, "ωB97M(2)": 3.4, "CCSD(T)": 3.2}, "spread_across_methods_in_powers_of_ten": 0.7, "in_ωB97M-V": {"set_by": "the products' parting", "ΔH_kJ_per_mol": 153, "log10_of_the_prefactor_of_exp(−ΔH/RT)_per_s": 17.7}}, "400 °C": {"log10_of_the_rate_per_s": {"ωB97M-V": 5.9, "PBE0-D3(BJ)": 5.9, "r²SCAN-D4": 6.0, "ωB97M(2)": 5.6, "CCSD(T)": 5.5}, "spread_across_methods_in_powers_of_ten": 0.6, "in_ωB97M-V": {"set_by": "the products' parting", "ΔH_kJ_per_mol": 151, "log10_of_the_prefactor_of_exp(−ΔH/RT)_per_s": 17.6}}}, "species": [{"species": "YCl3(py)", "name": "trichloro(pyridine)yttrium", "formula": "C5H5Cl3NY", "spin": "singlet", "starts_relaxed": {"by the learned potential": 32, "by DFT, until clearly higher": 2}, "in_PBE0-D3(BJ)": {"bonds_to_the_centre": [{"ligand": "Cl", "count": 2, "distances_Å": {"Y–Cl": 2.469}, "bond_order": 0.86, "relaxed_force_constant_N_per_m": 165, "ligand's_intrinsic_charge_e": -0.48}, {"ligand": "Cl", "count": 1, "distances_Å": {"Y–Cl": 2.455}, "bond_order": 0.9, "relaxed_force_constant_N_per_m": 175, "ligand's_intrinsic_charge_e": -0.47}, {"ligand": "py", "count": 1, "distances_Å": {"Y–N": 2.395}, "bond_order": 0.41, "relaxed_force_constant_N_per_m": 105, "ligand's_intrinsic_charge_e": 0.23}], "angles_degrees": {"Cl–Y–Cl": [116, 117, 121], "Cl–Y–N": [97, 100]}, "centre's_charge_e": {"intrinsic": 1.2, "Bader": 2.14}, "dipole_moment_D": 8.37, "highest_filled_level_eV": -8.35, "orbital_gap_eV": 5.75, "zero_point_energy_kJ_per_mol": 247.0, "entropy_at_298_K_J_per_mol_K": 468, "strongest_harmonic_infrared_bands_[cm⁻¹,km/mol]": [[199, 28], [360, 228], [718, 55], [1494, 40], [1678, 47]], "atoms_Å": "Y 0.000 0.000 0.000; Cl 1.849 -0.043 1.636; Cl -1.687 -1.798 -0.071; Cl -0.733 2.204 -0.795; C 0.661 -1.296 -2.934; C 1.342 -1.680 -4.072; C 2.710 -1.470 -4.132; C 3.349 -0.886 -3.051; C 2.598 -0.529 -1.949; N 1.277 -0.728 -1.892; H -0.407 -1.453 -2.836; H 0.804 -2.138 -4.891; H 3.272 -1.761 -5.011; H 4.416 -0.709 -3.054; H 3.053 -0.080 -1.073"}}, {"species": "YCl3", "name": "yttrium trichloride", "formula": "Cl3Y", "spin": "singlet", "starts_relaxed": {"by the learned potential": 16, "by DFT, until clearly higher": 3}, "in_PBE0-D3(BJ)": {"bonds_to_the_centre": [{"ligand": "Cl", "count": 3, "distances_Å": {"Y–Cl": 2.431}, "bond_order": 0.94, "relaxed_force_constant_N_per_m": 194, "ligand's_intrinsic_charge_e": -0.43}], "angles_degrees": {"Cl–Y–Cl": [120]}, "centre's_charge_e": {"intrinsic": 1.31, "Bader": 2.16}, "dipole_moment_D": 0.02, "highest_filled_level_eV": -9.13, "orbital_gap_eV": 6.29, "zero_point_energy_kJ_per_mol": 7.8, "entropy_at_298_K_J_per_mol_K": 340, "strongest_harmonic_infrared_bands_[cm⁻¹,km/mol]": [[384, 279]], "atoms_Å": "Y 0.000 0.000 0.000; Cl -0.500 -0.157 -2.374; Cl 1.723 1.524 0.785; Cl -1.231 -1.362 1.593"}}, {"species": "pyridine", "name": "pyridine", "formula": "C5H5N", "smiles": "c1ccncc1", "spin": "singlet"}], "run_times": ["search over shapes, conformers and spins, with the learned potential OrbMol-v2, 3 runs (4 to 15 atoms): 12 to 77 s each on 4 vCPUs (AMD EPYC).", "PBE0-D3(BJ) relaxations and vibrations, in the DFT code (15 atoms): 431 s on 8 vCPUs (Intel Xeon).", "single points in four functionals, with PBE0's charges and bond orders, in the DFT code (15 atoms): 205 s on 8 vCPUs (AMD EPYC).", "PBE0-D3(BJ) relaxations and vibrations, in the DFT code, 2 runs (4 to 11 atoms): 23 to 115 s each on 4 vCPUs (AMD EPYC).", "single points in four functionals, with PBE0's charges and bond orders, in the DFT code, 2 runs (4 to 11 atoms): 26 to 44 s each on 4 vCPUs (AMD EPYC).", "PBE0 single points without and with spin–orbit coupling, in the DFT code (15 atoms): 24 s on 8 vCPUs (AMD EPYC).", "CCSD(T) in a triple-zeta basis, and MP2 in a quadruple-zeta one, in the DFT code (15 atoms): 352 s on 32 vCPUs (AMD EPYC).", "PBE0 single points without and with spin–orbit coupling, in the DFT code, 2 runs (4 to 11 atoms): 4 to 5 s each on 4 vCPUs (AMD EPYC).", "CCSD(T) in a triple-zeta basis, and MP2 in a quadruple-zeta one, in the DFT code (4 atoms): 13 s on 8 vCPUs (AMD EPYC).", "CCSD(T) in a triple-zeta basis, and MP2 in a quadruple-zeta one, in the DFT code (11 atoms): 17 s on 16 vCPUs (AMD EPYC).", "PBE0-D3(BJ) single points of the two unrelaxed fragments, in the DFT code (4 atoms): 11 s on 4 vCPUs (AMD EPYC)."]}